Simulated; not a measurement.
{"formula": "TiAl3C3", "space_group": "P6_3/mmc", "property": "relaxed structure and formation energy", "method": {"name": "r²SCAN", "program": "dft", "known_error": "On alloys and other crystals with few anions or none in our tests, it missed measured formation enthalpies by 0.05 eV per atom and volumes by 1.5% on average. Its competing phases and elements may have used any of our builds. Put on one zero, their energies agreed within 0.13 meV per atom in nine of ten, but about one magnetic run in fifty ended in another state."}, "notes": ["A learned potential took the relaxation's first steps, and DFT finished it. No distortion of lower symmetry was looked for, except any that an order of spins or orbitals brings, so the crystal may be unstable against one.", "The hull is built from a list of measured and predicted phases of these elements, in the same method. Most of those were relaxed by a learned potential and then loosely by DFT, which in a few left the potential's cell as it was.", "In our tests the cohesive energies of 22 transition metals missed by 0.4 eV per atom on average, and a compound carries its elements' errors in proportion.", "The states at the Fermi level are averaged over about 0.1 eV.", "A label such as Al1 counts that element's sites, in the structure's order.", "The formation energy is relative to ω-Ti (lower in r²SCAN than its usual form), fcc Al and graphite.", "Our list of phases has no other structure of this formula, so none was compared."], "structure": {"cell": {"a": 3.294, "c": 16.275}, "sites": [["Ti", "2a", 0, 0, 0], ["Al", "2c", "1/3", "2/3", 0.25], ["Al", "4f", "1/3", "2/3", 0.6262], ["C", "2d", "1/3", "2/3", 0.75], ["C", "4f", "1/3", "2/3", 0.0837]], "relaxed_in": "r²SCAN", "before_relaxation": {"source": "a calculated one from the Open Quantum Materials Database", "space_group": "P6_3/mmc", "cell": {"a": 3.305, "c": 16.296}, "sites": [["Ti", "2a", 0, 0, 0], ["Al", "2c", "1/3", "2/3", 0.25], ["Al", "4f", "1/3", "2/3", 0.6257], ["C", "2d", "1/3", "2/3", 0.75], ["C", "4f", "1/3", "2/3", 0.0833]]}}, "values": {"formation_energy_eV_per_atom": -0.372, "energy_above_hull_meV_per_atom": 58, "cohesive_energy_eV_per_atom": 5.84, "band_gap_eV": 0.0, "states_at_fermi_level_per_eV_per_atom": 0.2, "unenhanced_sommerfeld_coefficient_mJ_per_K2_per_mol_of_atoms": 0.48, "density_g_per_cm3": 3.58, "volume_Å3_per_atom": 10.92, "magnetic_order": "none", "dimensions_of_bonding": 3, "is_polar": false, "nearest_neighbours_Å": {"Al–C": 1.9, "Ti–C": 2.34}, "neighbours": {"Ti": "6 C at 2.34 Å, 6 Al at 2.80 Å and 6 Ti at 3.29 Å [TiC₆ octahedron]", "Al1": "5 C (3 at 1.90 and 2 at 2.71 Å) [AlC₃ trigonal plane]", "Al2": "4 C (1 at 2.01 and 3 at 2.02 Å), 3 Al at 2.77 Å and 3 Ti at 2.80 Å [AlC₄ tetrahedron]", "C1": "5 Al (3 at 1.90 and 2 at 2.01 Å)", "C2": "4 Al (3 at 2.02 and 1 at 2.71 Å) and 3 Ti at 2.34 Å"}, "lowest_mixture_of_other_formulas": [{"formula": "Al4C3", "space_group": "R-3m", "share_of_atoms": 0.692, "formation_energy_eV_per_atom": -0.22, "structure_is_from": "the Materials Project"}, {"formula": "TiC", "space_group": "Fm-3m", "share_of_atoms": 0.264, "formation_energy_eV_per_atom": -0.98, "structure_is_from": "the Materials Project"}, {"formula": "TiAl3", "space_group": "I4/mmm", "share_of_atoms": 0.044, "formation_energy_eV_per_atom": -0.44}], "energy_above_that_mixture_meV_per_atom": 58}, "notes_on_the_results": {"notes": ["Through its 6 C, Ti shares edges with 6 Ti and 6 Al, and corners with 12 Al. Through its 5 C, Al1 shares edges with 6 Al, and corners with 6 Ti and 6 Al (Al–C–Al 120°). Through its 4 C, Al2 shares edges with 3 Ti and 3 Al, and corners with 3 Ti and 7 Al (Al–C–Al 109 to 180°).", "The relaxed crystal is itself among the listed phases, one from OQMD.", "No lower state came from starting with parallel or opposed spins. The first, coarse run had moments, which died in the relaxation."]}, "run_times": {"relaxation_and_ground_state": ["The learned potential PET-MAD, first guess at the structure, which DFT may not use (14 atoms): 12 s on 4 vCPUs (AMD EPYC).", "r²SCAN single point, 9 runs: from 5 s (14 atoms, 324 k-points, light settings) to 84 s (28 atoms, 162 k-points, spin-polarised, light settings) on 4 vCPUs, summing to 2.5 min.", "r²SCAN relaxation, 2 runs (14 atoms, 363 k-points, spin-polarised, 6 steps): 14 to 34 s each on 4 vCPUs.", "r²SCAN relaxation (14 atoms, 675 k-points, 4 steps): 7 s on 16 vCPUs (Intel Xeon).", "r²SCAN single point with band energies (14 atoms, 432 k-points, bands at 138 k-points): 9 s on 4 vCPUs (AMD EPYC 9R45).", "Together these used 17 vCPU-minutes."]}}